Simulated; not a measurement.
{"formula": "YbRu2", "space_group": "P6_3/mmc", "property": "electric field gradients and quadrupole couplings", "method": {"name": "r²SCAN", "program": "dft", "known_error": "In our tests on 74 crystals, none a known magnet or with a U, 83 quadrupole couplings lay typically 10% from the measured ones, but small ones can be far off, and in four salts with nearly degenerate d orbitals Fe's Mössbauer splittings were mostly 1.6 to 3 times too large."}, "notes": ["Spin–orbit coupling is left out, which can move the gradients at and beside Yb. In our tests it moved some heavy elements' by next to nothing, and Bi's in Bi₂Se₃ by over half.", "The gradients are those of the magnetic state, whose order, uneven filling of the orbitals or slight distortion can give a site a gradient or an asymmetry that the structure's symmetry forbids. An NQR line leaves out the hyperfine field of that order, which would split it.", "The remaining notes are on the crystal's structure and ground state.", "One compound that might be among its lowest competing phases, Yb₇Ru₃ (structure by analogy, space group Pnma, with 40 atoms in its primitive cell), went uncalculated, so the energy above the hull may be too low.", "r²SCAN binds trivalent Yb too weakly, by about 0.6 eV for each Yb atom beyond its usual error, and divalent YbCl₂ by 0.4, in our tests against measurement. It also puts Yb's filled 4f levels too high, which narrows the gap of a compound of divalent Yb or closes it."], "caution": "Some of these results are doubtful; see the notes after them.", "values": {"sites": null}, "structure": {"cell": {"a": 5.215, "c": 8.784}, "sites": [["Yb", "4f", "1/3", "2/3", 0.0661], ["Ru", "2a", 0, 0, 0], ["Ru", "6h", 0.8287, 0.6574, 0.25]], "relaxed_in": "r²SCAN", "starting_structure": "a calculated one from the Materials Project"}, "ground_state": {"method": "r²SCAN", "program": "dft", "energy_above_hull_meV_per_atom": 0, "magnetic_order": "ferromagnetic", "kind_of_order_is_decided_in_this_method": false}, "notes_on_the_results": {"notes": ["The gradients are for atoms at rest. Vzz is the tensor's principal value of largest size, in 10²¹ V/m², and η its asymmetry. C_Q is the size of eQVzz/h, for ¹⁰¹Ru, which has spin 5/2 and Q = +460 mb (Stone, IAEA, INDC(NDS)-0833, 2021). A site's number counts its element's sites in the structure's order. None is given as a value, since a gradient at Ru didn't settle.", "At Ru1, Vzz = −5.48 along c and η = 0, so ¹⁰¹Ru has C_Q = 60.9 MHz and its highest NQR line at 18.3 MHz.", "The gradient at Ru2 didn't settle, since its Vzz of about −0.89 changes by 0.26 on a coarser mesh of k-points.", "By Löwdin's projections, Ru1's d orbitals hold 7.27 electrons, and dxy + dx²−y² − (dxz + dyz)/2 − dz² is +0.23, with z along the axis of Vzz. These counts move charge from anions to cations, so they compare only between sites with like neighbours, and to about 0.03 electron. A positive imbalance makes Vzz more positive, but uneven p orbitals, which aren't counted, often outweigh it.", "Vzz at other sites: Yb −1.75. Vzz at Yb is unsure, since the f shell may be partly filled, and this calculation can't be relied on for which of its orbitals are filled.", "At another element's site that isn't called unsure, a coarser mesh of k-points may change the gradient by up to a quarter, or by 0.04 × 10²¹ V/m² where it is small.", "The remaining notes are on the crystal's structure and ground state.", "Learned potentials relaxed some other structures of this formula and put them higher, and DFT didn't calculate them, so one may still be lower.", "The magnetic order is undecided, since the lowest states are too close to rank with confidence. DFT often gives a metal weak moments that the real one lacks, so this one's may not be real.", "Spin–orbit coupling takes the ground state's density of states at the Fermi level from 1.71 to 2.35 per eV per atom. So large a change may come from a sharp peak, and is then unreliable."]}, "run_times": {"this_property": ["r²SCAN single point with electric field gradients, 2 runs (12 atoms, spin-polarised): 93 s (600 k-points) and 18 min (1,152 k-points) on 16 vCPUs (AMD EPYC).", "r²SCAN single point (12 atoms, 600 k-points, spin-polarised): 1.9 min on 16 vCPUs (AMD EPYC).", "Together these used 5.8 vCPU-hours."]}}